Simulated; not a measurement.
{"formula": "La4SiBiTe2", "space_group": "P2/m", "property": "relaxed structure and formation energy", "method": {"name": "r²SCAN+rVV10", "program": "dft"}, "notes": ["A learned potential took the relaxation's first steps, and DFT finished it. No distortion of lower symmetry was looked for, except any that an order of spins or orbitals brings, so the crystal may be unstable against one.", "The values with spin–orbit coupling rest on a further run, with no atom moved. All the others leave it out.", "The hull is built from a list of measured and predicted phases of these elements, in the same method. Most of those were relaxed by a learned potential and then loosely by DFT, which in a few left the potential's cell as it was.", "Without spin–orbit coupling, which lowers free atoms of Tl, Pb, Bi and Po, the cohesive energy is too high.", "The states at the Fermi level are averaged over about 0.1 eV.", "A label such as La1 counts that element's sites, in the structure's order.", "The formation energy is relative to double hcp La, diamond Si, rhombohedral Bi and trigonal Te.", "Our list of phases has no other structure of this formula, so none was compared."], "values": {"formation_energy_eV_per_atom": -1.49, "energy_above_hull_meV_per_atom": 19, "cohesive_energy_eV_per_atom": 5.15, "band_gap_eV": 0.0, "states_at_fermi_level_per_eV_per_atom": 0.31, "unenhanced_sommerfeld_coefficient_mJ_per_K2_per_mol_of_atoms": 0.72, "density_g_per_cm3": 6.44, "volume_Å3_per_atom": 33.76, "magnetic_order": "none", "formation_energy_with_spin_orbit_eV_per_atom": -1.485, "band_gap_with_spin_orbit_eV": 0.0, "states_at_fermi_level_with_spin_orbit_per_eV_per_atom": 0.31, "dimensions_of_bonding": 3, "is_polar": false, "nearest_neighbours_Å": {"La–Si": 3.08, "La–Bi": 3.22, "La–Te": 3.25}, "neighbours": {"La1": "1 Si at 3.08 Å, 2 Bi at 3.22 Å and 3 Te (2 at 3.25 and 1 at 3.38 Å)", "La2": "2 Si at 3.11 Å, 1 Bi at 3.23 Å and 3 Te (1 at 3.25 and 2 at 3.36 Å)", "Si": "6 La (2 at 3.08 and 4 at 3.11 Å) [octahedron, angles 86 to 94°]", "Bi": "6 La (4 at 3.22 and 2 at 3.23 Å) [octahedron, angles 85 to 95°]", "Te1": "6 La at 3.25 Å [TeLa₆ octahedron, angles 85 to 95°]", "Te2": "6 La (4 at 3.36 and 2 at 3.38 Å) [TeLa₆ octahedron, angles 85 to 95°]"}, "lowest_mixture_of_other_formulas": [{"formula": "La3SiTe2", "space_group": "Fddd", "share_of_atoms": 0.675, "formation_energy_eV_per_atom": -1.576, "structure_is_from": "Alexandria"}, {"formula": "La6Bi5Te", "space_group": "C2/m", "share_of_atoms": 0.3, "formation_energy_eV_per_atom": -1.417, "structure_is_from": "Alexandria"}, {"formula": "LaSi", "space_group": "Cmcm", "share_of_atoms": 0.025, "formation_energy_eV_per_atom": -0.824, "structure_is_from": "the Materials Project"}], "energy_above_that_mixture_meV_per_atom": 19}, "structure": {"cell": {"a": 7.922, "b": 4.551, "c": 7.934, "beta": 109.25}, "sites": [["La", "2m", 0.2367, 0, 0.7595], ["La", "2n", 0.23, 0.5, 0.2314], ["Si", "1a", 0, 0, 0], ["Bi", "1f", 0, 0.5, 0.5], ["Te", "1e", 0.5, 0.5, 0], ["Te", "1g", 0.5, 0, 0.5]], "relaxed_in": "r²SCAN+rVV10", "before_relaxation": {"source": "a calculated one from the Alexandria database", "space_group": "P2/m", "cell": {"a": 7.937, "b": 4.561, "c": 7.96, "beta": 109.24}, "sites": [["La", "2m", 0.2374, 0, 0.7606], ["La", "2n", 0.2297, 0.5, 0.2306], ["Si", "1a", 0, 0, 0], ["Bi", "1f", 0, 0.5, 0.5], ["Te", "1e", 0.5, 0.5, 0], ["Te", "1g", 0.5, 0, 0.5]]}}, "notes_on_the_results": {"notes": ["Through its 3 Te, each La shares edges with 3 La, and corners with 9 La (La–Te–La 85 to 180°). That count leaves out Si and Bi.", "No lower state came from starting with parallel spins."], "on_the_method": {"known_error": "On compounds with a large volume per atom in our tests, it missed measured formation enthalpies by 0.06 eV per atom and volumes by 1.7% on average. Its competing phases and elements may have used any of our builds. Put on one zero, their energies agreed within 0.13 meV per atom in nine of ten, but about one magnetic run in fifty ended in another state."}}, "run_times": {"relaxation_and_ground_state": ["The learned potential PET-MAD, first guess at the structure, which DFT may not use (8 atoms): 11 s on 4 vCPUs (AMD EPYC).", "r²SCAN+rVV10 single point, 2 runs (8 atoms): 14 s (120 k-points, light settings) and 26 s (32 k-points, spin-polarised) on 4 vCPUs (AMD EPYC).", "r²SCAN+rVV10 single point, 3 runs (8 atoms): from 7 s (120 k-points, spin-polarised, light settings) to 12 s (336 k-points) on 16 vCPUs (AMD EPYC), summing to 27 s.", "r²SCAN+rVV10 relaxation (8 atoms, 128 k-points, 4 steps): 13 s on 16 vCPUs (AMD EPYC).", "r²SCAN+rVV10 single point with band energies (8 atoms, 168 k-points, bands at 261 k-points): 15 s on 16 vCPUs (AMD EPYC).", "r²SCAN+rVV10 single point with density of states (8 atoms, 80 k-points, 640-point k-mesh for the density of states): 12 s on 16 vCPUs (AMD EPYC).", "r²SCAN+rVV10+SOC single point with density of states (8 atoms, 80 k-points, 640-point k-mesh for the density of states): 41 s on 16 vCPUs (AMD EPYC).", "Together these used 32 vCPU-minutes."]}}